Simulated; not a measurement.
{"material": "amorphous La₂Hf₂O₇", "defect": "electrons trapped by the film itself, singly and as a closed-shell pair", "method": "These results are calculated by density functional theory, in the hybrid HSE06 unless a key names another functional. The film is modelled by 6 periodic cells, with no surface, which were chosen from 8 for a low energy and a wide gap. First the learned potential PET-MAD-S 1.6 quenched them from the melt at about 80 K/ps, with springs to keep hot anions from pairing. r²SCAN then aged each by keeping whichever of over 100 local disturbances lowered it, and r²SCAN+rVV10 relaxed it to zero stress. Plain r²SCAN then relaxed its atoms once more. Each site is one cell, with the deepest trap that was found in it at each charge. A pair can lie elsewhere than a single carrier, or switch several bonds, so U needn't be one trap's. Our plane-wave PAW DFT code relaxed each charge at fixed volume and spin, first in r²SCAN (500 eV) from distorted starts and from the neighbouring charges' structures, and then in HSE06 (450 eV) from the best of those, at Γ. Spin–orbit coupling and zero-point motion are left out. Charged cells have Kumagai and Oba's correction, and vertical levels that of Gake et al., both in our own code, with the film's dielectric constants from perturbation theory in r²SCAN, at Γ in one to three of its cells.", "known_error": "In our tests, mostly on vacancies, H and main-group guests in oxides and nitrides, a site's thermodynamic level in HSE06 moved by 0.05 eV in VASP at the same structures (root mean square), by 0.2 in a cell four times as large, and by 0.2 with 60% more starts, which moved a mean of six sites by 0.1. Most hardly moved, and a few by 1 eV or more. Those starts moved HSE06's vertical levels by 0.4 eV, and formation energies in both HSE06 and r²SCAN by 0.2, apart from two sites in Si₃N₄. Where we compared them, HSE06's gaps of such cells lay from about 1.5 eV under measured ones (SiO₂ and AlN) to about 1 over (Nb₂O₅), so whether a level near an edge is in a real film's gap isn't settled.", "check_against_measurements": "In HSE06, eleven vertical levels in amorphous oxides were 0.9 eV from measured absorption, photoemission and detrapping energies (root mean square), which misses our bar of 0.6, though an absorption also has the attraction that these leave out. The error in a change was 1.2 eV, against 2.1 for predicting none. HSE06's thermodynamic levels in two silicate glasses failed against redox potentials in melts: under 80% of pairs were in order, and changes were worse than predicting none. A melt compensates each charge and these cells don't, and the errors follow the defect's charge, by about 1 eV for each unit.", "definitions": "A level is the Fermi level at which two relaxed charges are equal in energy, whatever barrier lies between them. A vertical level keeps the atoms of its first charge, and has no attraction between electron and hole. Each method's edges are its own highest filled and lowest empty levels of the same cell with nothing added. They can be tail states, and they and the film's own traps can lie on the miscoordinated atoms that a fast quench leaves. U is the level at which a charge gains an electron less that at which it loses one. A carrier counts as spread if under about half of it lies in a sphere of 15 atoms' volume. So small a cell can't hold a shallow, hydrogen-like state. A state with no unpaired electron is spin-restricted. Each method has its own state of each charge, which is the lowest that it found, except that one with a spread carrier has to be 0.7 eV lower to count. Charges that weren't tried can be lower, as the film itself can trap further carriers. A bond is any contact within 0.45 Å of the covalent radii's sum that no third atom bridges at over 80°. An atom's spin or share is that in its Voronoi cell.", "charges_tried": ["0", "−1", "−2"], "site": "6 of 6", "the_host_cells_atoms_by_number_of_bonds_in_r2scan": {"Hf": {"5": 4, "6": 14, "7": 2}, "La": {"6": 4, "7": 9, "8": 5, "9": 2}, "O": {"2": 1, "3": 21, "4": 42, "5": 6}}, "structure_before_relaxing_made_from_the_r2scan_host": {"lattice_angstrom": [[11.973, 0.012, -0.016], [0.012, 11.508, 0.212], [-0.016, 0.212, 11.864]], "positions_angstrom": {"Hf1": [10.9, 8.78, 0.99], "Hf2": [3.92, 0.86, 1.84], "Hf3": [9.45, 5.46, 1.8], "Hf4": [9.27, 10.2, 3.89], "Hf5": [8.65, 1.18, 5.83], "Hf6": [4.25, 6.59, 11.87], "Hf7": [7.17, 8.14, 1.82], "Hf8": [6.09, 4.37, 1.38], "Hf9": [9.15, 7.22, 5.05], "Hf10": [11.03, 8.84, 9.64], "Hf11": [0.16, 7.12, 3.67], "Hf12": [0.61, 10.91, 2.6], "Hf13": [4.72, 2.57, 11.09], "Hf14": [8.32, 10.14, 11.08], "Hf15": [2.32, 0.95, 8.49], "Hf16": [7.51, 0.7, 1.78], "Hf17": [5.43, 7.11, 8.13], "Hf18": [0.5, 5.85, 0.44], "Hf19": [10.63, 4.83, 9.7], "Hf20": [2.55, 6.43, 5.72], "La21": [7.87, 6.75, 10.68], "La22": [3.52, 3.91, 7.59], "La23": [8.17, 9.4, 7.57], "La24": [10.73, 2.1, 3.0], "La25": [4.81, 10.02, 10.86], "La26": [6.11, 0.85, 8.06], "La27": [2.03, 1.14, 5.18], "La28": [2.38, 4.13, 2.82], "La29": [5.77, 9.95, 4.69], "La30": [3.11, 8.36, 2.64], "La31": [7.88, 4.62, 7.47], "La32": [3.19, 9.53, 7.08], "La33": [0.95, 2.59, 11.42], "La34": [10.92, 1.36, 8.3], "La35": [1.48, 6.65, 9.14], "La36": [11.65, 9.63, 6.37], "La37": [8.36, 2.73, 11.12], "La38": [5.54, 2.18, 4.71], "La39": [11.76, 4.17, 5.85], "La40": [5.72, 6.07, 4.36], "O41": [1.28, 5.56, 4.44], "O42": [7.33, 2.75, 6.08], "O43": [3.36, 7.13, 7.6], "O44": [3.71, 10.76, 5.29], "O45": [0.57, 4.78, 10.4], "O46": [0.65, 4.05, 1.26], "O47": [6.18, 4.0, 3.33], "O48": [9.81, 8.0, 6.74], "O49": [10.39, 4.13, 7.82], "O50": [10.37, 5.54, 11.78], "O51": [1.6, 6.52, 2.13], "O52": [5.59, 8.24, 2.98], "O53": [10.62, 2.73, 10.26], "O54": [3.95, 7.62, 4.88], "O55": [0.37, 1.1, 1.44], "O56": [0.27, 11.3, 4.45], "O57": [4.21, 1.91, 6.73], "O58": [7.97, 4.56, 0.73], "O59": [7.68, 6.02, 5.65], "O60": [5.67, 0.47, 2.84], "O61": [3.89, 11.07, 8.88], "O62": [7.95, 8.91, 4.85], "O63": [5.5, 5.18, 7.59], "O64": [4.57, 0.56, 11.78], "O65": [6.98, 10.54, 9.57], "O66": [6.76, 0.09, 5.89], "O67": [8.96, 8.67, 9.75], "O68": [10.04, 4.19, 3.05], "O69": [8.24, 6.74, 2.93], "O70": [0.88, 0.83, 9.75], "O71": [9.0, 8.17, 0.66], "O72": [8.63, 1.03, 7.84], "O73": [10.56, 8.61, 4.11], "O74": [3.9, 8.3, 0.52], "O75": [3.51, 2.04, 3.46], "O76": [5.0, 4.6, 11.41], "O77": [1.57, 5.28, 7.17], "O78": [6.25, 2.41, 9.78], "O79": [0.03, 8.04, 11.41], "O80": [7.87, 0.39, 11.73], "O81": [1.45, 2.37, 7.29], "O82": [3.27, 2.47, 9.64], "O83": [7.38, 6.99, 8.41], "O84": [0.79, 8.71, 8.48], "O85": [0.81, 2.84, 4.17], "O86": [2.38, 6.3, 11.37], "O87": [0.66, 8.92, 2.25], "O88": [4.34, 5.53, 1.93], "O89": [7.73, 10.12, 2.48], "O90": [8.55, 4.74, 9.77], "O91": [3.21, 2.45, 0.76], "O92": [10.98, 6.78, 9.23], "O93": [10.46, 10.18, 11.24], "O94": [8.55, 0.73, 3.67], "O95": [9.59, 10.79, 5.82], "O96": [1.53, 11.2, 7.26], "O97": [5.04, 7.38, 10.07], "O98": [10.53, 10.5, 2.21], "O99": [6.37, 6.52, 0.77], "O100": [2.69, 10.86, 2.4], "O101": [8.95, 1.99, 1.43], "O102": [11.03, 6.82, 1.89], "O103": [10.78, 6.1, 4.76], "O104": [10.59, 10.38, 8.38], "O105": [6.18, 2.34, 0.9], "O106": [5.63, 8.85, 7.11], "O107": [10.41, 2.08, 5.74], "O108": [6.72, 9.26, 11.9], "O109": [1.3, 8.08, 5.16], "O110": [3.8, 4.85, 5.26]}}, "gap_in_hse06_ev": 5.37, "gap_in_r2scan_ev": 4.3, "levels": [{"charges": "0/−1", "above_valence_edge_in_hse06_ev": 4.66, "below_conduction_edge_in_hse06_ev": 0.71, "above_valence_edge_in_r2scan_ev": 3.86}, {"charges": "−1/−2", "above_valence_edge_in_hse06_ev": 4.9, "below_conduction_edge_in_hse06_ev": 0.46, "above_valence_edge_in_r2scan_ev": 4.25}, {"charges": "0/−2", "above_valence_edge_in_hse06_ev": 4.78, "below_conduction_edge_in_hse06_ev": 0.58, "above_valence_edge_in_r2scan_ev": 4.06}], "vertical_levels": [{"from_charge": "−1", "to_charge": "0", "above_valence_edge_in_hse06_ev": 3.51, "below_conduction_edge_in_hse06_ev": 1.85}, {"from_charge": "−1", "to_charge": "−2", "above_valence_edge_in_hse06_ev": 5.7, "below_conduction_edge_in_hse06_ev": -0.33, "notes_on_hse06": ["Here it lies within the conduction band."]}, {"from_charge": "−2", "to_charge": "−1", "above_valence_edge_in_hse06_ev": 4.05, "below_conduction_edge_in_hse06_ev": 1.32}], "u_by_charge_in_hse06_ev": {"−1": 0.24}, "states_in_hse06": [{"charge": "0", "unpaired_electrons": 0, "lowest_of_the_charges_tried_at_fermi_levels": "below 4.66 eV", "unpaired_electrons_tried_in_either_method": [0], "starts": {"HSE06": 1, "r²SCAN": 2}, "largest_force_ev_per_angstrom": 0.037}, {"charge": "−1", "unpaired_electrons": 1, "carriers": "bound", "lowest_of_the_charges_tried_at_fermi_levels": "above 4.66 eV and below 4.90 eV", "correction_included_in_hse06_ev": 0.07, "atoms_with_most_spin": [{"atom": "La25", "spin": 0.22, "bonds": "O at 2.33, O at 2.34, O at 2.40, O at 2.45, O at 2.57, O at 2.92 Å"}, {"atom": "La32", "spin": 0.21, "bonds": "O at 2.28, O at 2.37, O at 2.46, O at 2.51, O at 2.59, O at 2.79 Å"}, {"atom": "Hf17", "spin": 0.11, "bonds": "O at 1.99, O at 2.01, O at 2.02, O at 2.05, O at 2.12 Å"}], "other_minima": [{"uncorrected_energy_over_this_in_hse06_ev": 0.14, "unpaired_electrons": 1}], "unpaired_electrons_tried_in_either_method": [1], "starts": {"HSE06": 6, "r²SCAN": 12}, "largest_force_ev_per_angstrom": 0.021, "relaxed_positions_of_atoms_that_moved_over_0.15_angstrom": {"La32": [3.17, 9.57, 7.3], "O44": [3.72, 10.79, 5.45], "O61": [3.93, 11.26, 8.92], "O97": [5.28, 7.16, 10.2]}}, {"charge": "−2", "unpaired_electrons": 0, "carriers": "bound", "lowest_of_the_charges_tried_at_fermi_levels": "above 4.90 eV", "correction_included_in_hse06_ev": 0.24, "shortest_new_or_shortened_unbridged_contacts_between_the_films_cations": ["Hf14–La34 at 3.52 Å"], "trapped_pairs": [{"what": "a pair of electrons", "mainly_on": [{"atom": "Hf14", "share": 0.25, "bonds": "O at 2.02, O at 2.08, O at 2.10, O at 2.13, O at 2.13, La at 3.52 Å"}, {"atom": "La34", "share": 0.24, "bonds": "O at 2.31, O at 2.35, O at 2.41, O at 2.45, Hf at 3.52 Å"}, {"atom": "La37", "share": 0.12, "bonds": "O at 2.26, O at 2.45, O at 2.50, O at 2.53, O at 2.55, O at 2.62, O at 2.77 Å"}]}], "unpaired_electrons_tried_in_either_method": [0], "starts": {"HSE06": 1, "r²SCAN": 17}, "largest_force_ev_per_angstrom": 0.045, "relaxed_positions_of_atoms_that_moved_over_0.15_angstrom": {"Hf3": [9.38, 5.6, 1.71], "Hf14": [8.41, 10.46, 10.85], "La24": [10.68, 2.23, 2.93], "La25": [4.97, 10.11, 10.9], "La34": [10.58, 1.03, 8.8], "O53": [10.61, 2.81, 10.43], "O57": [4.36, 1.92, 6.66], "O65": [6.9, 10.51, 9.42], "O66": [6.73, 0.17, 5.68], "O68": [10.0, 4.28, 2.9], "O71": [9.07, 7.76, 0.83], "O72": [8.61, 0.77, 7.62], "O80": [7.47, 0.33, 11.79], "O81": [1.65, 2.36, 7.2], "O107": [10.23, 2.33, 5.35], "O108": [6.93, 9.25, 11.79]}}]}